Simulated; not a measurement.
{"formula": "Zr2GaC", "space_group": "R3m", "property": "plasma frequency and Fermi velocity", "method": {"name": "r²SCAN", "program": "The DFT code and BoltzTraP2 26.3.1", "known_error": "In our tests on 28 metals, its plasma frequencies missed the measured ones by 13% in the median and were mostly too high, most of all in the magnets Fe and FeSn, at 1.7 and 2.6 times the measured."}, "notes": ["BoltzTraP2 interpolated the bands from 319 irreducible k-points. The sums over the Fermi surface are at 300 K, without spin–orbit coupling. The plasma frequency is Drude's, unscreened. All electrons are taken to have one mean free path λ, which isn't calculated. Correlations that make electrons heavier are left out."], "caution": "The crystal's structure or ground state is in some doubt; see the notes after the results.", "structure": {"cell": {"a": 3.317, "c": 21.455}, "sites": [["Zr", "3a", 0, 0, 0], ["Zr", "3a", 0, 0, 0.2152], ["Ga", "3a", 0, 0, 0.441], ["C", "3a", 0, 0, 0.6091]], "relaxed_in": "r²SCAN", "starting_structure": "a calculated one from the Alexandria database"}, "values": {"plasma_frequency_eV": 3.9, "rms_fermi_velocity_1e5_m_per_s": 5.95, "resistivity_times_mean_free_path_1e-16_ohm_m2": 20.0, "lowest_plasma_frequency_eV": 1.75, "highest_plasma_frequency_eV": 4.62, "resistivity_times_mean_free_path_along_best_axis_1e-16_ohm_m2": 14.6, "resistivity_times_mean_free_path_along_worst_axis_1e-16_ohm_m2": 80.1}, "ground_state": {"method": "r²SCAN", "program": "dft", "energy_above_hull_meV_per_atom": 71, "magnetic_order": "none"}, "notes_on_the_results": {"notes": ["The plasma frequency is 4.62 eV in the ab plane and 1.75 along c, with a root mean square of 3.90. On their own k-mesh, these sums have 0.28 states per eV and atom at the Fermi level.", "The resistivity times λ is 14.6 × 10⁻¹⁶ Ω m² in the ab plane and 80.1 along c, with a harmonic mean of 20.0.", "The remaining notes are on the crystal's structure and ground state.", "Another structure of this formula, one built by analogy in space group P6_3/mmc, lies 33 meV per atom below the crystal."]}, "run_times": {"this_property": ["r²SCAN single point with band energies, 3 runs (4 atoms, 722 k-points): from 9 s (bands at 132 k-points) to 23 s (bands at 320 k-points) on 4 vCPUs (AMD EPYC), summing to 50 s.", "BoltzTraP2, band interpolation and Boltzmann transport, 2 runs (4 atoms, 3 bands): 4 s (132 irreducible k-points) and 4 s (319 irreducible k-points) on 4 vCPUs (AMD EPYC).", "Together these used 3.9 vCPU-minutes."]}}